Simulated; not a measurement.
{"material": "amorphous In₈₀W₂₀ oxide", "nominal_atomic_percent": {"In": 28.57, "O": 64.29, "W": 7.14}, "how_its_cells_were_made": "The learned potential PET-MAD-S 1.6 cooled 6 melts of about 98 atoms (starting temperature 3100 to 3600 K) at 69 to 210 K/ps, with its pressure corrected to DFT's, to 45% of their starting temperature, and then to 300 K in a few ps. VASP, in r²SCAN+rVV10 without spin, then relaxed each glass's atoms and volume at 0 K. Springs kept the hot anions from pairing. So fast a quench leaves more disorder than a real glass has, and the composition may really crystallise or unmix.", "cell": "Number 3 of 6. One cell's values scatter about the glass's.", "atoms_in_the_cell": {"In": 28, "O": 63, "W": 7}, "structure": {"method": "A learned potential's quench, last relaxed in r²SCAN+rVV10 by our DFT code.", "cubic_cell_side_angstrom": 11.132, "positions_angstrom": {"In": [[1.81, 5.55, 2.5], [4.91, 9.42, 10.65], [4.11, 4.17, 0.25], [0.25, 9.13, 10.71], [10.55, 8.16, 2.59], [7.94, 9.85, 5.23], [7.3, 1.79, 3.38], [3.6, 1.12, 2.72], [2.16, 1.56, 5.94], [4.37, 3.87, 4.59], [4.02, 1.38, 8.97], [7.03, 7.82, 7.9], [9.99, 7.78, 6.58], [7.73, 7.77, 0.31], [7.6, 4.62, 1.0], [6.05, 1.6, 0.32], [11.02, 5.33, 0.08], [4.77, 8.48, 5.48], [10.14, 0.45, 6.31], [9.03, 0.05, 0.76], [4.52, 5.78, 8.05], [2.75, 9.16, 1.94], [4.88, 6.77, 2.45], [5.91, 9.91, 2.66], [8.66, 5.27, 8.9], [6.92, 4.28, 6.43], [2.6, 6.92, 10.56], [5.75, 0.95, 5.94]], "O": [[10.77, 10.01, 4.37], [0.44, 9.61, 8.73], [0.68, 3.7, 2.95], [8.04, 3.51, 9.98], [10.82, 4.65, 9.11], [2.33, 5.31, 8.03], [5.66, 5.24, 1.25], [5.0, 2.9, 9.98], [4.01, 1.6, 6.9], [9.76, 1.41, 8.16], [4.23, 10.62, 1.52], [9.68, 7.44, 4.32], [2.94, 9.44, 6.02], [9.37, 9.05, 0.71], [8.23, 0.79, 5.04], [8.09, 5.27, 4.98], [5.04, 7.63, 7.28], [6.24, 2.91, 4.91], [5.89, 8.31, 1.17], [10.88, 3.15, 0.23], [7.48, 2.7, 1.51], [11.06, 5.75, 6.48], [2.99, 2.39, 4.28], [7.22, 0.18, 1.73], [2.06, 4.81, 0.45], [1.98, 1.98, 9.8], [1.81, 1.45, 1.42], [6.05, 10.04, 6.12], [4.34, 8.66, 3.47], [1.05, 3.07, 6.94], [5.49, 0.58, 3.83], [2.63, 7.92, 8.44], [0.78, 8.49, 6.37], [5.98, 6.77, 4.32], [7.8, 7.75, 5.93], [6.73, 5.65, 8.1], [4.27, 5.88, 10.05], [6.69, 8.55, 9.79], [11.05, 6.21, 1.98], [9.07, 7.23, 8.35], [0.72, 9.4, 1.56], [7.96, 6.43, 2.34], [2.29, 10.76, 3.79], [4.82, 4.55, 6.46], [9.06, 3.26, 3.62], [3.03, 10.66, 8.52], [1.08, 11.03, 6.45], [6.8, 1.6, 7.78], [3.57, 5.37, 3.53], [11.12, 1.75, 4.91], [4.6, 2.56, 1.61], [8.78, 5.92, 10.98], [10.93, 0.26, 10.8], [2.99, 7.09, 1.56], [8.57, 3.62, 7.5], [1.48, 8.07, 3.78], [8.05, 0.96, 10.24], [7.57, 8.86, 3.48], [2.89, 9.0, 10.87], [10.21, 1.18, 2.15], [5.3, 0.2, 10.1], [0.55, 7.1, 10.35], [9.27, 9.8, 6.8]], "W": [[0.74, 4.68, 7.63], [10.6, 2.48, 3.35], [7.84, 6.81, 4.15], [0.83, 1.74, 11.13], [8.21, 2.08, 8.77], [1.99, 9.41, 7.79], [1.32, 9.54, 4.79]]}}, "density": {"method": "The volume that VASP's r²SCAN+rVV10 gave after the learned potential's quench.", "known_error": "It was 4% from the measured density (root mean square) in 45 oxide glasses and dense films.", "g_per_cm3": 6.63}, "thermal_conductivity": {"method": "Calculated by the harmonic theory of Allen and Feldman, in r²SCAN+rVV10 without spin, by our plane-wave PAW DFT code. That relaxed the cell's atoms again at its volume, to 0.003 eV/Å, and found its force constants by perturbation theory, at 500 eV and Γ. They were interpolated to 4×4×4 wavevectors, with the long-ranged forces of the Born charges. A mode's diffusivity sums its couplings to the others by the heat flux, and we gave that sum's delta function a Gaussian's standard deviation of 1 meV, which is four spacings of the lower half of the modes. The modes have Bose–Einstein statistics, and the structure is frozen at every temperature. Anharmonicity, the long free paths of sound waves, any electrons' heat and a film's interfaces are left out.", "known_error": "It usually reads low, and it failed its check on films. For about 55 bulk oxide glasses at room temperature, it gave a median 0.8 of the measured value, and 0.65 to 1.1 for eight in ten. About a quarter of those were measured as diffusivities, which we multiplied by our own heat capacities. For 19 oxide and nitride films the median was 0.8 too, but that range was 0.5 to 1.6, and it predicted the changes between one laboratory's films no better than assuming none. In–Zn and In–Ga–Zn oxides read 0.45 to 0.75, and no oxide of Hf or Zr could be checked. Other temperatures are nearly unchecked, and the cold values can be much lower still, as Si₃N₄'s was at 100 K.", "at_300_k_w_per_m_k": 0.617, "along_x_y_and_z_at_300_k_w_per_m_k": [0.622, 0.578, 0.651], "by_temperature_w_per_m_k": {"100 K": 0.372, "150 K": 0.471, "200 K": 0.538, "250 K": 0.585, "300 K": 0.617, "400 K": 0.658, "500 K": 0.68, "600 K": 0.693}}, "dielectric_response": {"method": "Perturbation theory in r²SCAN+rVV10 by our DFT code, on a shifted 2×2×2 mesh, with the ions' part from the harmonic modes at Γ. One soft mode can dominate that part in a cell.", "known_error": "These weren't themselves checked against measurements. In 356 oxide cells both constants were a median 2% above those of a method in VASP, whose static constant erred by about 25% against measured oxides. That one was 1.6 to 1.8 times too high for five of nine films with much La or Zr, and only 0.4 to 0.6 of the four highest measured constants, those of Nb₂O₅, SrTa₂O₆, LaLuO₃ and a bismuth borate.", "electronic_dielectric_constant": 4.11, "static_dielectric_constant": 14.3, "mean_born_charges_e": {"In": 3.34, "O": -2.04, "W": 5.01}}, "notes_on_the_results": {"remarks": ["1 of the 6 melts showed Bragg peaks at first, and ended amorphous only when cooled again, faster."]}, "run_times": ["r²SCAN+rVV10 relaxation, perturbation theory with a field and Allen–Feldman sums in our DFT code (98 atoms): 563 s on 16 vCPUs (AMD EPYC)."]}